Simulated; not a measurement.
{"material": "amorphous Co₆₆B₂₇Fe₇", "nominal_atomic_percent": {"B": 27.0, "Co": 66.0, "Fe": 7.0}, "how_its_cells_were_made": "The learned potential PET-OMat-S 1.0 cooled 4 melts of about 100 atoms (starting temperature 2400 to 2500 K) at 67 to 70 K/ps, with its pressure corrected to DFT's, to 45% of their starting temperature, and then to 300 K in a few ps. VASP, in r²SCAN at one k-point, with collinear spin from a ferromagnetic start, then relaxed each glass's atoms and volume at 0 K. So fast a quench leaves more disorder than a real glass has, and the composition may really crystallise or unmix.", "cell": "Number 3 of 4. One cell's values scatter about the glass's.", "atoms_in_the_cell": {"B": 27, "Co": 65, "Fe": 7}, "structure": {"method": "A learned potential's quench, relaxed in r²SCAN by VASP.", "cubic_cell_side_angstrom": 9.746, "positions_angstrom": {"B": [[4.45, 3.32, 2.22], [4.13, 7.75, 3.11], [0.56, 2.5, 1.73], [8.33, 4.68, 3.03], [0.63, 4.16, 5.6], [2.5, 8.37, 3.63], [8.33, 8.77, 3.67], [0.35, 7.05, 5.41], [1.95, 1.45, 2.44], [7.18, 1.94, 1.64], [1.29, 5.98, 8.12], [4.19, 7.66, 8.53], [7.97, 6.97, 7.3], [2.82, 3.53, 9.12], [1.19, 1.15, 0.69], [7.23, 4.22, 6.08], [1.21, 6.02, 2.47], [9.09, 1.77, 4.37], [5.28, 0.79, 4.28], [1.47, 9.21, 7.79], [7.02, 5.98, 6.11], [6.62, 7.68, 1.09], [4.45, 3.28, 5.38], [8.11, 9.62, 9.17], [1.7, 0.46, 6.38], [3.75, 6.59, 0.2], [4.65, 0.66, 0.74]], "Co": [[8.19, 7.36, 5.24], [5.16, 5.07, 6.23], [0.15, 7.6, 7.42], [5.66, 6.52, 9.35], [4.19, 4.69, 0.83], [5.41, 1.55, 2.46], [2.75, 7.0, 1.83], [1.73, 5.93, 6.2], [8.55, 2.79, 2.62], [7.78, 9.08, 7.23], [3.48, 9.22, 7.34], [0.24, 5.47, 4.08], [5.41, 6.97, 4.65], [2.05, 1.62, 8.12], [6.89, 5.2, 4.25], [7.09, 1.49, 8.44], [4.64, 8.33, 0.92], [9.41, 9.59, 5.3], [8.63, 3.61, 4.87], [0.45, 7.89, 3.55], [3.6, 3.42, 7.26], [2.88, 6.39, 4.19], [5.43, 6.34, 2.19], [2.6, 4.02, 5.16], [6.69, 9.09, 5.08], [8.52, 8.75, 1.62], [3.6, 0.06, 2.57], [0.31, 9.14, 9.47], [8.86, 1.31, 0.61], [4.09, 9.01, 4.88], [6.4, 3.95, 2.23], [6.64, 0.14, 0.85], [0.06, 4.57, 1.67], [1.88, 0.5, 4.29], [3.48, 2.31, 3.65], [7.45, 0.84, 3.48], [7.94, 6.84, 2.86], [6.19, 2.74, 4.51], [0.75, 2.16, 5.96], [3.44, 5.59, 8.18], [0.2, 6.96, 0.97], [3.76, 7.05, 6.41], [3.14, 2.24, 0.97], [1.03, 2.9, 3.68], [4.44, 1.56, 8.46], [9.45, 0.97, 7.77], [5.31, 4.14, 8.68], [5.96, 7.47, 7.02], [9.35, 5.38, 9.0], [7.15, 5.21, 8.03], [0.71, 3.03, 9.56], [9.09, 5.43, 6.49], [4.6, 4.66, 3.79], [7.8, 1.5, 5.98], [5.95, 2.84, 6.88], [2.51, 4.43, 2.59], [3.47, 1.51, 5.91], [1.89, 5.23, 0.27], [1.84, 8.32, 5.69], [5.66, 9.13, 8.65], [5.55, 0.52, 6.58], [0.01, 0.68, 2.82], [1.34, 4.04, 7.55], [7.95, 7.59, 9.22], [5.64, 2.53, 0.4]], "Fe": [[7.51, 5.64, 0.9], [2.11, 7.59, 9.01], [5.97, 8.76, 2.92], [8.69, 3.23, 7.5], [7.9, 3.41, 0.11], [1.52, 8.97, 1.73], [2.9, 9.71, 9.64]]}}, "density": {"method": "The volume that VASP's r²SCAN gave after the learned potential's quench.", "known_error": "Against 31 measured amorphous metals it was 3% high on average, and its root-mean-square error in a change was 9%.", "g_per_cm3": 8.1}}